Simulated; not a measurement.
{"formula": "CuInS2", "space_group": "P-4m2", "property": "point defect", "of": {"defect": "S on In's site"}, "method": {"name": "r²SCAN supercell at one k-point, searched from several starting structures in PBEsol, corrected for its size, and set against HSE06's band edges", "program": "VASP 6.6.1, with our DFT code for the band edges and the permittivity, our DFT code for the search for higher spins, and pydefect 0.10.1 for the correction", "known_error": "This sort of defect wasn't checked systematically, but donors' levels deeper than 0.1 eV were 0.4 eV from measured ones on average, and anion vacancies' 0.6 eV; formation energies were 0.5 eV off for Schottky and Frenkel pairs, nearly all in halides, and a like calculation of neutral oxygen vacancies was 0.8 eV off."}, "notes": ["Charges from +3 to −3 were calculated, in a supercell of 48 atoms whose images lie 10.4 Å apart. There, at one mean-value k-point, away from Γ, VASP relaxed 26 defect structures with PBEsol, and then, with r²SCAN, the best at each charge that the defect held. A relaxation stops, often at its first step in the second functional, once it is predicted to gain under 4 meV more in the first or 8 meV in the second, and that gain is counted. One that runs out of steps may have up to 50 meV left. The size correction (after Kumagai and Oba) uses a static permittivity of 11.7 to 12.3 by axis. Across a direct gap of only 0.32 eV that permittivity may be too large, and so the correction too small.", "The remaining notes are on the crystal's structure and ground state.", "r²SCAN puts Cu's and Ag's filled d levels too high, so such a compound's gap is typically 0.6 to 1.1 eV too narrow, and can close."], "caution": "Some of these results are doubtful; see the notes after them.", "values": {"host_band_gap_eV": 1.12, "stable_charges": null, "transition_levels": [{"charges": "+1/0", "above_valence_band_eV": null, "below_conduction_band_eV": null}, {"charges": "0/-1", "above_valence_band_eV": null, "below_conduction_band_eV": null}], "formation_energy_with_fermi_level_at_valence_band_top_eV": {"+1": null, "0": null, "-1": 2.93, "-3": 5.65}, "formation_energy_with_fermi_level_in_mid_gap_eV": null, "growth_for_these_energies": {"favours_the_defect": "most", "chemical_potentials_from_elements_at_0_K_eV": {"S": -0.07, "In": -1.84}, "in_equilibrium_with": ["solid Cu₂InS₃ from Alexandria", "solid CuIn₅S₈ from the Materials Project"]}, "opposite_growth": {"chemical_potentials_from_elements_at_0_K_eV": {"S": -1.15, "In": -0.25}, "in_equilibrium_with": ["elemental Cu", "solid InS from the Materials Project"], "adds_to_formation_energy_eV": 2.67}, "unpaired_electrons": {"+1": null, "0": 1, "-1": 0}}, "structure": {"cell": {"a": 3.932, "c": 5.49}, "sites": [["Cu", "1a", 0, 0, 0], ["In", "1c", 0.5, 0.5, 0.5], ["S", "2g", 0, 0.5, 0.2222]], "relaxed_in": "r²SCAN", "starting_structure": "a calculated one from the Open Quantum Materials Database"}, "ground_state": {"method": "r²SCAN", "program": "our DFT code", "energy_above_hull_meV_per_atom": 0, "magnetic_order": "none"}, "notes_on_the_results": {"notes": ["Aligned by the mean electrostatic potential, HSE06's valence-band top lies 0.68 eV below r²SCAN's, and its conduction-band bottom 0.10 eV above r²SCAN's, whose gap is 0.34 eV with the supercell's settings. Unless it is said below, a deep level stays put while those edges move, so its depth changes by that edge's shift.", "With r²SCAN, VASP also ran the states that are stable or nearly so in a larger supercell, of 96 atoms whose images lie 13.5 Å apart, but at a charge of +1, a filled level lies too near an empty one there to be sure that it holds its electrons. So they all keep the first cell's energies, of which that state's is less sure than usual.", "At a charge of +1, it has 2 S at 2.15 Å, where In had 4 S at 2.49 Å (of which 2 S are now 2.86 to 2.95 Å away), and lies 0.4 Å off the site. At a charge of 0, with one unpaired electron and 63% of the atoms' spin on two S and two Cu, it has 3 S at 2.20 to 2.53 Å, where In had 4 S at 2.49 Å (of which 1 S is now 3.18 Å away), and lies 0.7 Å off the site. At a charge of −1, it has 3 S at 2.33 to 2.44 Å, where In had 4 S at 2.49 Å (of which 1 S is now 3.29 Å away), and lies 0.8 Å off the site.", "At a charge of −3 it or the atoms near it can rearrange, but the best such structure that was found seems to miss being stable by 0.48 eV (which isn't settled) where it comes nearest: it has 1 S at 2.23 Å and 1 In at 2.63 Å, where In had 4 S at 2.49 Å (of which 3 S are now 2.73 to 3.39 Å away), and lies 1.3 Å off the site.", "Where a closed shell's last filled and first empty orbitals lay close in energy and were at least partly localised, our DFT code relaxed it in r²SCAN both without spin and as a triplet. For the charge of +1, where they lay 0.15 eV apart, the triplet puts a hole into the valence band, and so isn't counted as a state of the defect; its total energy is 0.02 eV higher than the closed shell's. With the true, wider gap the defect might hold such a triplet, so the spin at +1 is unsure in r²SCAN. No state with opposed spins and no net moment was sought.", "The following capture's numbers are only for information, and aren't settled, since the energy of one of its two charges isn't. At a charge of +1 the defect can capture an electron from the conduction-band bottom, which frees 0.79 eV. The atoms then move, by 5.4 amu^½ Å in mass-weighted distance, and give 0.27 eV to phonons, so the emission peaks at 0.51 eV. Of that relaxation, 0.05 eV is the correction for the cell's size, mostly for the ions' polarisation beyond it. The motion and its forces are only those within the cell. By the forces that set off that motion, the phonons' mean energy is 13 meV, and so the Huang–Rhys factor is 22. That makes the band 0.14 eV wide at half its height in the cold, and 0.28 eV at 300 K. The two states' parabolas cross 0.24 eV up, which is the classical barrier to capture without light. Any error in HSE06's gap passes into these energies. Stiff modes rule the phonons' mean energy, so the Huang–Rhys factor is a lower bound. In our tests in GaN, this method's emission peaks were 0.15 to 0.9 eV too low.", "Not every starting structure settled in the search for a distortion that traps an electron at a charge of +1, so a lower state at a charge of 0 may have been missed.", "This method gives each carrier all of its band edge's move from r²SCAN to HSE06, or none of it, though a carrier may really take a part. Carriers that several atoms near the defect share are given none, which may leave the calculated state too low at a charge of +1, 0 and −2. So the energy at a charge of +1, 0 or −2 turns on that, and isn't settled. That leaves the list of stable charges, the formation energy in mid-gap and the levels (+1/0) and (0/−1) unsettled.", "These numbers aren't settled, and are only for information. The charges that came out stable are +1, 0 and −1. With the Fermi level at the valence-band top, the formation energy came out at 1.73 eV at a charge of +1, 2.07 eV at 0 and 4.09 eV at −2. Counted from the valence-band top, the runs put the level (+1/0) at 0.34 eV and the level (0/−1) at 0.86 eV. In mid-gap the formation energy came out at 2.07 eV.", "The size correction reaches 1.8 eV, so the energy at a charge of −3 is less sure. Only the nearest neighbours are listed, so longer bonds may be left out.", "Another form of this crystal is 1 meV per atom lower, so this one may be unstable to a distortion that this supercell can't hold."]}, "run_times": {"this_property": ["Our DFT code, r²SCAN single point (4 atoms, 96 k-points): 11 s on 4 vCPUs (AMD EPYC 7R43).", "Our DFT code, HSE06 single point with band energies (4 atoms, 245 k-points, bands at 4 k-points): 37 s on 16 vCPUs (AMD EPYC).", "Our DFT code, r²SCAN single point with band energies (4 atoms, 216 k-points, bands at 4 k-points): 7 s on 4 vCPUs (AMD EPYC).", "Our DFT code, r²SCAN DFPT Γ-point phonons, permittivity and Born charges with their ground state (4 atoms, 490 k-points, 5,415-point k-mesh for the density and further k-points of its own for the field's response): 2.0 min on 4 vCPUs (Intel Xeon Platinum 8488C).", "pydefect, finite-size charge corrections, 32 runs: 2 to 4 s each on 4 vCPUs, summing to 70 s.", "Our DFT code, r²SCAN relaxation of a supercell's atoms, to compare its spins, 2 runs (48 atoms, 1 k-point): 86 s (2 steps) and 7.0 min (spin-polarised, 5 steps) on 4 vCPUs (Intel Xeon).", "Its runs, timed or not, include those on the perfect crystal, and any on an element, but not those behind its hull of competing phases."]}}